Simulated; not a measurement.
{"formula": "BaYCoMnO5", "space_group": "Pm", "property": "surface energy and work function", "of": {"face": "(1 0 0)", "terminations": ["BaYO2, with CoMnO3 at 1.95 Å beneath it as cut", "CoMnO3, with BaYO2 at 1.95 Å beneath it as cut"]}, "method": {"name": "r²SCAN on a slab", "program": "dft", "known_error": "In our r²SCAN tests on four faces of Fe and Ni, work functions were 0.25 to 1.0 eV too low, and Fe's mean surface energy matched measurement; other magnets' are untested."}, "notes": ["The slab was started in the crystal's magnetic order, and no other was tried at the face.", "The surface stress is rough: in our test on one face of a metal, it went from 0.8 to 1.9 N/m with the mesh and the thickness.", "The moments are sizes, for each element's outermost atoms, however deep those lie. Each is within a sphere whose radius is about 0.4 of its atom's shortest bond, so a change in that bond at the face changes the value by that alone.", "The cut breaks 13.8 Ba–O (2.78 to 3.12 Å), 6.9 Y–O (2.37 to 2.44 Å), 3.4 Co–O (1.94 Å) and 3.4 Mn–O (1.98 Å) bonds per nm², for the two new faces together.", "The slab's two sides differ, so its energy and stress are their means, and any pair of numbers is in the order of the terminations.", "In r²SCAN+U (U = 2.3 eV on Co and 1.7 eV on Mn) the crystal is a metal. Here it's relaxed and cut without the U, which our slabs keep only for closed shells, or for magnets with a clear gap. The slab's d or f electrons may still have settled in other orbitals than the crystal's, which isn't checked directly.", "The slab's atoms weren't shaken in DFT, so any distortion that orders the orbitals at the face may have been missed. In our tests with a U on six faces whose ions have a choice of orbitals, shaking lowered two surface energies, by 12 and 23%.", "The slab is bare and stoichiometric. A learned potential (PET-OMat) chose its cut and starting positions, from which r²SCAN relaxed it, with its middle held. A reconstruction may have been missed, and no other thickness was tried.", "The remaining notes are on the crystal's structure and ground state.", "Without a U, r²SCAN can turn an insulating oxide or halide with moments into a metal.", "r²SCAN can give a metal moments that are too large, or that the real one lacks, and can choose the wrong order.", "r²SCAN puts the magnetic metals Cr, Fe and Co too low in energy beside many of their compounds, so this crystal's energy above the hull may be too high."], "caution": "The crystal's structure or ground state is in some doubt; see the notes after the results.", "values": {"mean_surface_energy_J_per_m2": 1.23, "work_function_eV": [1.83, 4.84], "mean_tensile_surface_stress_averaged_over_directions_N_per_m": 2.6, "outer_atoms_move_out_from_slab_middle_A": [{"O": {"least": 0.02, "greatest": 0.18}, "Y": -0.16, "Ba": -0.07}, {"O": -0.07, "Mn": 0.0, "Co": -0.06}], "moment_within_spheres_of_topmost_atoms_μB": [{"Mn": 3.41, "Co": 2.33}, {"Mn": 3.38, "Co": 2.49}], "their_moment_within_spheres_in_the_crystal_μB": [{"Mn": 3.39, "Co": 2.17}, {"Mn": 3.39, "Co": 2.17}]}, "structure": {"cell": {"a": 3.906, "b": 3.865, "c": 7.52, "beta": 90.08}, "sites": [["Ba", "1a", 0, 0, 0], ["Y", "1a", 0.0063, 0, 0.4844], ["Co", "1b", 0.5018, 0.5, 0.2568], ["Mn", "1b", 0.5052, 0.5, 0.7246], ["O", "1a", 0.5053, 0, 0.6794], ["O", "1a", 0.5061, 0, 0.307], ["O", "1b", 0.0055, 0.5, 0.6771], ["O", "1b", 0.0108, 0.5, 0.2987], ["O", "1b", 0.5104, 0.5, 0.9878]], "relaxed_in": "r²SCAN", "starting_structure": "a calculated one from the Materials Project", "slab": {"atoms": 54, "thickness_A": 11.7, "surface_cell": {"a": 3.86, "b": 15.04, "gamma": 90.0}}}, "ground_state": {"method": "r²SCAN", "program": "dft", "energy_above_hull_meV_per_atom": 70, "magnetic_order": "ferrimagnetic", "kind_of_order_is_decided_in_this_method": false}, "notes_on_the_results": {"notes": ["Another cut of this face gives 1.26 J/m², as the mean of its two sides.", "The remaining notes are on the crystal's structure and ground state.", "The crystal's structure is within 0.1 Å of space group P4mm.", "The crystal's relaxation began in space group Pm with 18 atoms in the primitive cell, and ended within 0.03 Å of a smaller cell in that group.", "Another structure of this formula, one from the Materials Project in space group P4/nmm, lies 26 meV per atom below the crystal.", "The magnetic order is undecided, since the lowest states are too close to rank with confidence."]}, "run_times": {"this_property": ["The learned potential PET-OMat, first guess at the structure, which DFT may not use (18 atoms): 7 s on 4 vCPUs (Intel Xeon).", "The learned potential PET-OMat, screening and relaxations of candidate slabs, 4 runs: from 38 s (at most 96 atoms, 1 face) to 3.7 min (at most 96 atoms, 12 faces) on 16 vCPUs (AMD EPYC), summing to 7.3 min.", "r²SCAN relaxation in a fixed cell, 5 runs (spin-polarised, cell with vacuum): from 99 s (36 atoms, 50 k-points, 5 steps) to 13 min (54 atoms, 25 k-points, 7 steps) on 16 vCPUs, summing to 26 min.", "r²SCAN single point, 8 runs (spin-polarised): from 74 s (36 atoms, 98 k-points, cell with vacuum) to 8.1 min (54 atoms, 49 k-points, cell with vacuum) on 16 vCPUs, summing to 33 min.", "Together these used 18 vCPU-hours.", "These runs were for 5 cuts of its faces together."]}}